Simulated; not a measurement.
{"formula": "Ti3FePt12", "space_group": "P4/mmm", "property": "electric field gradients and quadrupole couplings", "method": {"name": "r²SCAN", "program": "dft", "known_error": "These runs use the DFT code's usual PAW data, as the ground state did."}, "notes": ["The gradients are for atoms at rest. Vzz is the tensor's principal value of largest size. A coupling is the size of eQVzz/h, for the isotope's tabulated quadrupole moment Q (Stone, IAEA, INDC(NDS)-0833, 2021). A site's number counts its element's sites in the structure's order.", "Spin–orbit coupling is left out, which can move the gradients at and beside Pt. In our tests it moved some heavy elements' by next to nothing, and Bi's in Bi₂Se₃ by over half.", "The remaining notes are on the crystal's structure and ground state.", "r²SCAN can give a metal moments that are too large, or that the real one lacks, and can choose the wrong order."], "caution": "Some of these results are doubtful; see the notes after them.", "structure": {"cell": {"a": 3.911, "c": 15.653}, "sites": [["Ti", "1a", 0, 0, 0], ["Ti", "2g", 0, 0, 0.2543], ["Fe", "1b", 0, 0, 0.5], ["Pt", "1c", 0.5, 0.5, 0], ["Pt", "1d", 0.5, 0.5, 0.5], ["Pt", "2h", 0.5, 0.5, 0.2496], ["Pt", "4i", 0, 0.5, 0.1248], ["Pt", "4i", 0, 0.5, 0.3742]], "relaxed_in": "r²SCAN", "starting_structure": "a calculated one from the Alexandria database"}, "values": {"sites": {"Ti1": {"Vzz_1e21_V_per_m2": -0.12, "asymmetry": 0.3, "isotope": "49Ti", "quadrupole_coupling_size_MHz": 0.73, "highest_NQR_line_MHz": 0.155}, "Ti2": {"Vzz_1e21_V_per_m2": -0.02}, "Fe": {"Vzz_1e21_V_per_m2": 0.97, "asymmetry": 0.74}, "Pt1": {"Vzz_1e21_V_per_m2": -7.45, "asymmetry": 0.0, "Vzz_axis": "along c"}, "Pt2": {"Vzz_1e21_V_per_m2": -5.73, "asymmetry": 0.25, "Vzz_axis": "along c"}, "Pt3": {"Vzz_1e21_V_per_m2": -7.91, "asymmetry": 0.01, "Vzz_axis": "along c"}, "Pt4": {"Vzz_1e21_V_per_m2": -7.4, "asymmetry": 0.0, "Vzz_axis": "at right angles to c"}, "Pt5": {"Vzz_1e21_V_per_m2": -6.83, "asymmetry": 0.18, "Vzz_axis": "at right angles to c"}}}, "ground_state": {"method": "r²SCAN", "program": "dft", "energy_above_hull_meV_per_atom": 0, "magnetic_order": "antiferromagnetic"}, "notes_on_the_results": {"notes": ["By Löwdin's projections in the DFT code, Pt1's d orbitals hold 8.96 electrons, and dxy + dx²−y² − (dxz + dyz)/2 − dz² is +0.01, with z along the axis of Vzz; Pt3's d orbitals hold 8.96 electrons, and dxy + dx²−y² − (dxz + dyz)/2 − dz² is +0.01, with z along the axis of Vzz; Pt4's d orbitals hold 8.97 electrons, and dxy + dx²−y² − (dxz + dyz)/2 − dz² is +0.02, with z along the axis of Vzz. These counts move charge from anions to cations, so they compare only between sites with like neighbours, and to about 0.03 electron. A positive imbalance makes Vzz more positive, but uneven p orbitals, which aren't counted, often outweigh it.", "The gradient at Pt1, Pt2, Pt3, Pt4 and Pt5 is what is left of large parts that cancel.", "At Ti1, Ti2 and Fe, a coarser mesh of k-points may change the gradient by up to a quarter, or by 0.04 × 10²¹ V/m² where it is small.", "We haven't compared a gradient at Pt1, Pt2, Pt3, Pt4 and Pt5 with measurement, so the known error doesn't cover it.", "At Ti2 the asymmetry comes out as 0.04, and 49Ti's coupling and highest NQR line as 0.139 and 0.03 MHz. Only Vzz is given as a value, and it shows only that the gradient is near zero, since in a metal so small a one may be mostly the k-mesh's noise.", "The gradients are those of the magnetic state, whose order, uneven filling of the orbitals or slight distortion can give a site a gradient or an asymmetry that the structure's symmetry forbids. Where it makes a site's atoms differ, the largest is given. Vzz runs from −6.83 to −6.50 at Pt5. An NQR line leaves out the hyperfine field of that order, which would split it."]}, "run_times": {"this_property": ["r²SCAN single point with electric field gradients (32 atoms, 200 k-points, spin-polarised): 6.1 min on 16 vCPUs (Intel Xeon).", "r²SCAN single point with electric field gradients on a coarser k-mesh as a check (32 atoms, 112 k-points, spin-polarised): 3.5 min on 16 vCPUs (Intel Xeon).", "r²SCAN single point (32 atoms, 320 k-points, spin-polarised): 4.6 min on 16 vCPUs (Intel Xeon).", "Together these used 3.8 vCPU-hours."]}}